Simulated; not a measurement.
{"material": "amorphous SiO₂/largely crystalline HfO₂ with an oxide layer of 75% Ti and 25% Sr", "family": "dipole layers between amorphous silica and largely crystalline hafnia", "design": {"dopant": "Ti", "codopant": "Sr", "share": 25}, "added_cations_1e14_per_cm2": {"Sr": 1.81, "Ti": 5.44}, "method": "Learned potentials made this structure. NEP89 quenched the two films, and PET-MAD relaxed them, and then, with every mass set to 25 u, melted the middle of the stack at 5000 K, held it at 3200 K for 4.5 ps, cooled it to 1400 K in 9 ps and then to 100 K, and relaxed it. r²SCAN at 500 eV (PAW, Γ point, dipole correction) then relaxed it for up to 12 steps, towards 0.12 eV/Å. Atoms tagged 0 stayed where the potentials put them, and those tagged 2 moved as one body. The undoped stacks' and crystalline oxides' values were calculated beforehand in the DFT code, with the same PAW files. A threshold shift is the vacuum step of a blank, which is the same stack with a layer of HfO₂, less this stack's.", "check_against_measurements": "This method missed its check: for six elements, differences between mean shifts were 0.32 V off, where 0.25 was allowed and predicting no change gives 0.44. That supports a large change's direction, and not its size. The other quantities are unchecked. Measured with Sr alone, in other stacks: the most negative of five caps of unknown dose (Kirsch et al., Applied Physics Letters, 2008), whose shifts were 0.25 to 0.6 V in size (Sivasubramani et al., VLSI Symposium 2007). Measured with Ti alone, in other stacks: about +0.25 V for 1 nm of its oxide (Maeng et al., Applied Physics Letters 96, 082905, 2010).", "limits": "There is no silicon channel, gate metal or fixed charge, and the layer was put at the interface by hand. The potentials have no explicit long-range electrostatics. PET-MAD's energies favour large dipoles more than r²SCAN's do, so it probably exaggerates differences between layers. The slab's free faces can set its gap. The melt's height is fixed by an assumed volume for each oxide, which the added thickness mostly repeats.", "note": "This is one small glass. Its step scatters from glass to glass by 0.6 to 1.2 V, depending on the layer, so only the mean of many is a prediction. A state's shares are as the DFT code divides it among the atoms, and another division would give other shares.", "zero_of_the_shifts": "The blank only adds HfO₂ to HfO₂, which should shift nothing, yet its vacuum step lies 0.26 ± 0.05 V from that of the stack with no layer, for an unknown cause. So the zero of these shifts is unsure by about that much, and those from the blank were mostly more negative than the measured ones.", "threshold_shift_of_all_cells_V": {"mean": -0.443, "standard_error": 0.079, "cells": 128, "mean_from_the_stack_with_no_layer": -0.178}, "r2SCAN": {"vacuum_step_hafnia_less_silica_eV": -0.913, "slab_gap_eV": 3.232, "highest_filled_state_shares": {"Si": 0.04, "O": 0.94, "Hf": 0.0, "Sr": 0.01, "Ti": 0.0}, "lowest_empty_state_shares": {"Si": 0.01, "O": 0.19, "Hf": 0.02, "Sr": 0.0, "Ti": 0.78}, "threshold_shift_V": -1.17, "largest_force_left_eV_per_angstrom": 0.099, "dopants": {"Sr": {"effective_coordination_number": 3.93, "oxygen_bond_angstrom": 2.459, "share_of_its_oxygens_on_Si": 0.25, "share_of_its_oxygens_on_Hf": 0.62}, "Ti": {"effective_coordination_number": 4.27, "oxygen_bond_angstrom": 1.865, "share_of_its_oxygens_on_Si": 0.21, "share_of_its_oxygens_on_Hf": 0.67}}, "Si_O_Si_bridges": 43, "oxygens_on_one_Si": 9, "O_O_bonds": 0}, "structure_from_the_learned_potentials": {"cell_angstrom": [10.5, 10.5, 29.0], "elements": "Si Si Si O O Si O Si O O O O O Si O Si O Si O O O Si O O Si O O O O O Si Si Si O Si Si O Si O O O O Si O Si O O O O O Si Si O O O Si Si O O O Si O O Si O O O O O O O O Hf O O O Hf O O O O O O O O O O O Hf Hf O O O O Hf O Hf Hf Hf Hf Hf O O O O Hf O Hf O Hf Hf O O O O Hf O O Hf O Hf Hf Hf O O Hf Hf O Hf Hf O O O O Hf O O O O O O O O O O O Sr O Ti O O Ti Ti O Sr O O O O Ti Ti Ti O O O O", "tags": "1000001001111010101000100000111111001100000110100011111111101111011010001222122122122221111112211121212112121222112111222112211122122121112212211111111111111111111111", "positions_angstrom": [[4.548, 8.453, 12.21], [4.351, 6.326, 8.938], [2.448, 8.462, 8.089], [2.838, 4.144, 6.249], [7.627, 9.33, 5.391], [5.653, 1.527, 7.838], [5.098, 0.819, 9.187], [7.677, 0.293, 6.086], [6.146, 0.677, 6.519], [1.098, 1.068, 16.514], [8.371, 7.01, 12.624], [3.171, 7.577, 12.191], [9.306, 8.75, 15.69], [7.079, 5.138, 6.191], [7.821, 9.294, 11.216], [1.261, 4.443, 6.499], [1.811, 5.515, 10.604], [0.442, 7.311, 6.44], [4.595, 9.317, 10.829], [1.574, 8.473, 6.706], [0.241, 3.421, 5.698], [9.214, 2.897, 6.014], [8.192, 3.083, 11.807], [8.537, 1.519, 5.355], [8.112, 7.9, 6.021], [5.745, 7.101, 8.78], [7.882, 7.853, 7.642], [10.353, 6.924, 7.891], [10.416, 3.637, 10.336], [1.28, 0.239, 13.869], [0.024, 7.69, 9.401], [9.147, 10.03, 10.538], [9.917, 6.485, 12.39], [10.286, 6.986, 10.851], [7.291, 6.694, 8.631], [4.309, 4.074, 6.928], [5.948, 7.603, 12.106], [7.448, 7.705, 11.496], [3.362, 9.729, 8.437], [4.557, 2.524, 7.24], [8.149, 4.062, 5.63], [8.451, 0.153, 7.503], [8.473, 1.536, 8.372], [9.623, 9.023, 9.382], [3.974, 10.333, 9.783], [7.405, 5.312, 7.783], [1.539, 8.262, 9.406], [3.285, 7.091, 8.003], [7.002, 2.208, 8.442], [9.685, 7.836, 5.587], [8.568, 10.153, 15.285], [9.717, 3.433, 11.828], [7.782, 6.806, 10.153], [4.23, 6.078, 10.52], [2.784, 9.919, 17.934], [10.467, 0.667, 13.012], [3.325, 2.244, 10.893], [8.857, 0.979, 9.857], [0.227, 7.151, 13.611], [4.376, 4.826, 8.362], [3.025, 6.037, 11.604], [10.044, 4.884, 12.536], [2.498, 3.181, 9.94], [1.259, 4.242, 9.722], [0.984, 4.418, 8.118], [2.88, 0.74, 10.58], [0.103, 2.21, 12.521], [9.368, 2.627, 7.612], [4.643, 9.369, 13.538], [7.318, 6.586, 5.457], [1.026, 5.926, 5.861], [5.529, 4.662, 6.002], [1.402, 9.967, 19.51], [3.786, 6.47, 21.823], [6.273, 1.223, 23.582], [3.786, 9.969, 21.824], [6.583, 2.961, 19.478], [6.315, 6.47, 21.625], [1.068, 6.466, 21.646], [5.187, 4.682, 19.94], [6.272, 4.721, 23.579], [3.473, 1.216, 23.642], [5.249, 2.928, 17.987], [8.713, 8.217, 23.645], [1.027, 4.716, 23.602], [6.273, 8.226, 23.575], [9.042, 2.963, 21.83], [7.657, 1.168, 19.719], [6.513, 9.936, 19.52], [3.964, 8.188, 18.162], [5.377, 6.359, 17.995], [0.176, 3.399, 17.816], [5.164, 8.222, 19.869], [6.315, 9.976, 21.621], [2.324, 6.467, 23.225], [7.052, 3.062, 14.871], [1.369, 6.489, 19.459], [9.176, 4.901, 18.216], [10.16, 1.214, 22.125], [9.11, 0.955, 18.32], [7.566, 9.968, 23.21], [1.427, 5.519, 15.549], [1.069, 9.968, 21.644], [4.785, 8.132, 16.126], [2.495, 4.712, 19.653], [2.324, 2.965, 23.225], [7.992, 9.729, 18.118], [10.157, 4.714, 22.128], [10.45, 4.815, 19.936], [7.565, 6.467, 23.212], [2.324, 9.967, 23.226], [9.042, 9.965, 21.828], [10.387, 8.085, 20.026], [10.122, 2.972, 15.164], [6.317, 2.966, 21.622], [1.36, 3.033, 19.471], [3.848, 0.45, 15.751], [7.737, 8.221, 19.989], [7.565, 2.964, 23.211], [3.473, 8.217, 23.641], [4.904, 4.719, 22.106], [3.979, 4.719, 18.139], [6.61, 6.472, 19.561], [1.07, 2.961, 21.643], [3.788, 2.968, 21.826], [0.367, 7.294, 15.595], [3.947, 1.213, 18.196], [5.134, 1.195, 19.932], [4.903, 8.221, 22.104], [4.905, 1.219, 22.105], [2.452, 8.221, 19.737], [1.029, 8.218, 23.602], [8.711, 4.714, 23.643], [5.295, 10.072, 17.898], [10.158, 8.217, 22.127], [10.398, 9.776, 18.217], [10.447, 1.33, 19.877], [4.216, 4.948, 15.985], [1.029, 1.218, 23.602], [8.715, 1.213, 23.644], [2.828, 6.502, 17.956], [9.043, 6.466, 21.833], [3.472, 4.718, 23.64], [7.706, 4.722, 19.628], [2.424, 3.065, 14.917], [1.751, 8.631, 15.722], [6.629, 1.845, 12.854], [0.022, 6.703, 17.809], [5.141, 9.65, 15.328], [8.582, 4.881, 16.278], [9.092, 0.32, 13.859], [2.879, 4.785, 14.763], [2.049, 10.414, 15.513], [2.713, 2.977, 17.761], [6.441, 6.056, 15.789], [8.056, 6.732, 18.068], [10.278, 10.244, 11.67], [8.15, 2.895, 17.93], [2.476, 1.263, 19.639], [9.102, 8.248, 18.637], [1.082, 2.878, 16.156], [8.407, 3.033, 15.907], [4.486, 2.553, 11.834], [6.947, 9.961, 15.079], [8.729, 0.956, 16.29], [3.15, 5.132, 12.924]]}, "structure_after_r2SCAN": {"cell_angstrom": [10.5, 10.5, 29.0], "elements": "Si Si Si O O Si O Si O O O O O Si O Si O Si O O O Si O O Si O O O O O Si Si Si O Si Si O Si O O O O Si O Si O O O O O Si Si O O O Si Si O O O Si O O Si O O O O O O O O Hf O O O Hf O O O O O O O O O O O Hf Hf O O O O Hf O Hf Hf Hf Hf Hf O O O O Hf O Hf O Hf Hf O O O O Hf O O Hf O Hf Hf Hf O O Hf Hf O Hf Hf O O O O Hf O O O O O O O O O O O Sr O Ti O O Ti Ti O Sr O O O O Ti Ti Ti O O O O", "tags": "1000001001111010101000100000111111001100000110100011111111101111011010001222122122122221111112211121212112121222112111222112211122122121112212211111111111111111111111", "positions_angstrom": [[4.519, 8.591, 12.19], [4.351, 6.326, 8.938], [2.448, 8.462, 8.089], [2.838, 4.144, 6.249], [7.627, 9.33, 5.391], [5.653, 1.527, 7.838], [5.098, 0.842, 9.186], [7.677, 0.293, 6.086], [6.146, 0.677, 6.519], [0.94, 1.317, 16.291], [8.338, 7.034, 12.617], [3.157, 7.684, 12.155], [9.263, 8.828, 15.423], [7.079, 5.138, 6.191], [7.813, 9.301, 11.168], [1.261, 4.443, 6.499], [1.78, 5.664, 10.454], [0.442, 7.311, 6.44], [4.632, 9.34, 10.751], [1.574, 8.473, 6.706], [0.241, 3.421, 5.698], [9.214, 2.897, 6.014], [8.124, 3.111, 11.737], [8.537, 1.519, 5.355], [8.112, 7.9, 6.021], [5.745, 7.101, 8.78], [7.882, 7.853, 7.642], [10.353, 6.924, 7.891], [10.293, 3.793, 10.26], [1.17, 0.282, 13.749], [0.017, 7.708, 9.364], [9.143, 10.004, 10.466], [9.868, 6.491, 12.306], [10.198, 6.982, 10.77], [7.291, 6.694, 8.631], [4.309, 4.074, 6.928], [5.92, 7.703, 12.189], [7.4, 7.734, 11.5], [3.362, 9.729, 8.437], [4.557, 2.524, 7.24], [8.149, 4.062, 5.63], [8.451, 0.153, 7.503], [8.473, 1.536, 8.372], [9.596, 9.022, 9.29], [3.957, 10.372, 9.76], [7.405, 5.312, 7.783], [1.525, 8.29, 9.4], [3.285, 7.091, 8.003], [7.002, 2.208, 8.442], [9.685, 7.836, 5.587], [8.479, 10.199, 14.989], [9.641, 3.469, 11.745], [7.715, 6.806, 10.176], [4.232, 6.139, 10.516], [2.614, 10.118, 17.536], [10.42, 0.683, 12.818], [3.178, 2.252, 10.972], [8.83, 0.98, 9.855], [0.278, 7.201, 13.415], [4.376, 4.826, 8.362], [2.961, 6.177, 11.499], [9.982, 4.899, 12.497], [2.356, 3.218, 10.057], [1.192, 4.322, 9.718], [0.984, 4.418, 8.118], [2.832, 0.749, 10.54], [0.09, 2.209, 12.282], [9.368, 2.627, 7.612], [4.574, 9.666, 13.38], [7.318, 6.586, 5.457], [1.026, 5.926, 5.861], [5.529, 4.662, 6.002], [1.222, 10.184, 19.097], [3.558, 6.648, 21.375], [6.045, 1.402, 23.134], [3.558, 10.148, 21.377], [6.392, 3.107, 19.051], [6.087, 6.649, 21.177], [0.84, 6.644, 21.198], [4.982, 4.871, 19.506], [6.044, 4.9, 23.132], [3.246, 1.394, 23.195], [5.074, 3.115, 17.563], [8.485, 8.396, 23.198], [0.8, 4.895, 23.154], [6.045, 8.405, 23.127], [8.814, 3.141, 21.383], [7.461, 1.316, 19.329], [6.29, 10.118, 19.069], [3.693, 8.303, 17.737], [5.132, 6.594, 17.59], [-0.045, 3.602, 17.404], [4.924, 8.443, 19.414], [6.087, 10.155, 21.173], [2.097, 6.645, 22.778], [6.774, 2.801, 14.554], [1.128, 6.638, 19.063], [8.933, 5.045, 17.755], [9.932, 1.393, 21.678], [8.929, 1.11, 17.946], [7.338, 10.146, 22.762], [1.223, 5.407, 15.344], [0.841, 10.146, 21.197], [4.542, 8.341, 15.758], [2.277, 4.899, 19.287], [2.096, 3.144, 22.778], [7.795, 9.898, 17.695], [9.929, 4.893, 21.68], [10.204, 4.983, 19.506], [7.338, 6.646, 22.765], [2.096, 10.146, 22.778], [8.814, 10.144, 21.381], [10.133, 8.199, 19.588], [9.873, 3.068, 14.751], [6.089, 3.144, 21.175], [1.154, 3.228, 19.043], [3.656, 0.736, 15.502], [7.505, 8.394, 19.547], [7.337, 3.142, 22.764], [3.245, 8.395, 23.194], [4.676, 4.898, 21.658], [3.779, 4.896, 17.761], [6.394, 6.654, 19.121], [0.842, 3.14, 21.196], [3.56, 3.147, 21.379], [0.328, 7.387, 15.388], [3.743, 1.463, 17.727], [4.931, 1.346, 19.468], [4.675, 8.399, 21.656], [4.677, 1.398, 21.658], [2.201, 8.393, 19.291], [0.801, 8.397, 23.155], [8.484, 4.892, 23.196], [5.174, 10.317, 17.347], [9.93, 8.396, 21.68], [10.213, 9.932, 17.836], [10.261, 1.512, 19.462], [4.112, 5.099, 15.655], [0.801, 1.397, 23.155], [8.487, 1.392, 23.196], [2.578, 6.641, 17.539], [8.815, 6.645, 21.386], [3.244, 4.897, 23.193], [7.476, 4.892, 19.158], [2.271, 3.111, 14.572], [1.694, 8.7, 15.575], [6.558, 1.641, 12.491], [-0.2, 6.792, 17.394], [5.051, 9.93, 15.244], [8.208, 4.942, 15.856], [8.98, 0.338, 13.547], [2.742, 4.818, 14.514], [1.903, 10.563, 15.428], [2.536, 3.218, 17.376], [6.256, 6.395, 15.374], [7.825, 6.907, 17.605], [10.342, 10.192, 11.52], [7.954, 2.997, 17.537], [2.284, 1.472, 19.198], [8.876, 8.412, 18.2], [0.832, 3.13, 15.728], [8.14, 3.074, 15.513], [4.37, 2.533, 11.882], [6.878, 9.916, 14.832], [8.631, 1.042, 15.925], [3.025, 5.181, 12.73]]}, "run_times": ["melt and quench of 2 cells with the learned potential PET-MAD, 64 runs (166 atoms): 2,059 to 6,243 s each on 4 vCPUs (AMD EPYC, Intel Xeon).", "r²SCAN relaxation, 128 runs (166 atoms): 95 to 902 s each on 16 vCPUs (AMD EPYC, Intel Xeon).", "HSE06 single point, 4 runs (166 atoms): 474 to 616 s each on 16 vCPUs (AMD EPYC)."]}